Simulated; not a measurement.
{"property": "binding energies and charge levels of a defect pair", "host": "wurtzite GaN", "formula": "GaN", "space_group": "P6_3mc", "defect": "B on a site of Ga next to an interstitial Li", "symbol": "B_Ga–Li_i", "method": "The defects' values and the gaps are calculated by DFT, and not measured. The main ones are the hybrid HSE06's, with r²SCAN's beside them where those were obtained. The program is the DFT code, a plane-wave PAW code, at 420 eV, with one mean-value k-point in each supercell. In every functional the cell is held at r²SCAN's lattice, and the host's sites and the distances between them are r²SCAN's. At each charge r²SCAN relaxed many starts in the small cell (sites, bonds made or broken, spins and random moves), and the best of those in the main cell. HSE06 then relaxed the best few at the charges that might be stable, with further starts where a carrier might settle on one atom. Charged cells have Kumagai and Oba's correction (Phys. Rev. B 89, 195205), by our own code, with the static permittivity. Band edges are the perfect crystal's in the same functional, a hybrid's from a coarse mesh plus r²SCAN's change to a fine one, and they aren't shifted to the measured gap. As a check of the size, r²SCAN's lowest structures were relaxed again in the large cell. There is no spin–orbit coupling, dispersion term or vibrational energy. Each run's spin is collinear and fixed. Open shells with no net spin were tried only on dangling bonds in a covalent crystal, or where some moments had turned over by themselves. Holes on separate anions were mostly tried only with parallel spins, so their net spin is undecided.", "known_error": "Against 60 measured levels of pairs, most of them in Si and none a deep one in an oxide, this method's HSE06 missed by 0.09 eV on average and by at most 0.42, so close levels or spins may be in the wrong order, and 14 of the 60 came out metastable or at or beyond a band's edge. Against 18 measured binding energies HSE06 missed by 0.21 eV on average and by at most 0.74, nearly always binding too strongly. Other functionals' values weren't checked against measurements. Levels in wide-gap oxides and nitrides are probably less sure, since they move with the share of exact exchange. The large cell moved about 95% of r²SCAN's levels and bindings by 0.09 eV or less, though it tends to move a layered host's further. Searching 61 defects again, with three times the random moves, found a lower state in HSE06 for 5 of them, by 0.2 to 0.5 eV, and at 7 of 183 stable charges.", "definitions": "The two parts are nearest neighbours of their kinds of site, and an interstitial lies beside its partner or on an atom beside it. A binding energy is the separate parts' energy less the pair's, so it's positive where they attract. At a fixed charge the parts share it in the cheapest way that their counted states allow, which may leave a hole (h⁺) or an electron (e⁻) to the crystal. At a given Fermi level each has its own stable charge, and electrons come and go at that level. A neutral defect is the lowest of its neutral state and its charged ones with their carriers given to the crystal, at the band's edge or self-trapped. Each charge has the lowest sites, shape and spin that were found for it, so a level may join states on unlike sites. Levels are thermodynamic. Stable charges, structures and unlabelled values are HSE06's. A level at or just beyond an edge is of a localised state, and may lie inside the real gap, above all where HSE06's is too narrow. Another functional's values are for the same charges, from its own valence band, and may lie outside its own gap. They're left out where no such state was obtained in it, or its lowest isn't counted. A state isn't counted if a carrier has over 30% of its weight spread on the far half of the atoms, so shallow, hydrogen-like levels are missing, and such a donor or acceptor shows as charged across the gap. Nor is one in which the host breaks down at an extreme charge, by joining its anions with more holes than the parts bring or by further atoms leaving their sites, though most that have a milder charge's shape do count, as do most pairs with v_O at +2. Such states weren't searched in full. A state's energy is its cell's less the perfect cell's, with its electrons exchanged at the valence band's top and no reservoir for its atoms. Its nearest atoms are in Å from its middle. An atom's moment is the spin in its share of the cell, which can be a neighbour's dangling bond's. A small v is a vacancy.", "notes_with_values_in_HSE06_unless_they_name_another_method": [], "band_gap_eV": {"HSE06": 3.2, "r2SCAN": 2.35}, "binding_energies": {"at_fixed_charge": [{"reaction": "B_Ga(0) + Li_i(+1) → B_Ga–Li_i(+1)", "binding_eV": {"HSE06": 0.21, "r2SCAN": 0.2, "r2SCAN_in_the_large_cell": 0.19}}], "by_fermi_level_in_HSE06": [{"fermi_level": "the valence band's top", "reaction": "B_Ga(+1) + Li_i(+1) + e⁻ → B_Ga–Li_i(+1)", "binding_eV": {"HSE06": 0.17}}, {"fermi_level": "mid-gap", "reaction": "B_Ga(0) + Li_i(+1) → B_Ga–Li_i(+1)", "binding_eV": {"HSE06": 0.21}}, {"fermi_level": "the conduction band's bottom", "reaction": "B_Ga(0) + Li_i(+1) → B_Ga–Li_i(+1)", "binding_eV": {"HSE06": 0.21}}], "between_neutral_defects_in_HSE06": {"binding_eV": {"HSE06": 0.21}, "with_their_carriers_in_the_crystal": ["B_Ga–Li_i(+1)", "Li_i(+1)"]}}, "stable_charges_in_HSE06": [1], "charge_transition_levels": [], "parts_alone": {"B_Ga": {"stable_charges_in_HSE06": [1, 0], "charge_transition_levels": [{"transition": "(+1/0)", "above_valence_band_eV": {"HSE06": 0.04, "r2SCAN": -0.42, "r2SCAN_in_the_large_cell": -0.44}, "below_conduction_band_in_HSE06_eV": 3.15}]}, "Li_i": {"stable_charges_in_HSE06": [1], "charge_transition_levels": []}}, "states": [{"method": "HSE06", "charge": 2, "stable_for_fermi_levels_eV": null, "net_spin_μB": 1, "structure": "One Li lies between the sites, with 5 N at 1.91 to 2.22 Å, 1 B at 2.22 Å and 5 Ga at 2.35 to 2.70 Å. One B lies 0.56 Å from a 4-fold site of Ga, with 3 N at 1.50 to 1.54 Å and 1 Li at 2.22 Å. Those two atoms are 2.22 Å apart. Its largest moments, in μB, are 0.76 on N.", "energy_eV": {"HSE06": 3421.801}, "of_which_Kumagai_Oba_correction_eV": 0.549}, {"method": "HSE06", "charge": 1, "stable_for_fermi_levels_eV": [0.0, 3.2], "net_spin_μB": 0, "structure": "One B lies on a 4-fold site of Ga, with 4 N at 1.58 to 1.78 Å and 1 Li at 2.10 Å. One Li lies between the sites, with 5 N at 1.86 to 2.28 Å, 1 B at 2.10 Å and 5 Ga at 2.25 to 2.54 Å. Those two atoms are 2.10 Å apart.", "energy_eV": {"HSE06": 3421.729}, "of_which_Kumagai_Oba_correction_eV": 0.114, "nearest_atoms": ["B 0.77 -0.45 -0.55", "Li -0.77 0.45 0.55", "N 2.08 -1.20 -1.05", "N -0.65 -1.19 -1.03", "N 0.70 1.16 -1.03", "N 0.73 -0.42 1.22", "N -0.86 2.29 1.42", "N -2.41 -0.40 1.42", "Ga -2.50 -0.45 -0.58", "Ga -0.86 2.39 -0.58", "Ga -0.83 -1.39 2.09", "Ga 0.79 1.42 2.09", "Ga -2.50 1.44 2.12", "N -2.46 1.42 -1.13"], "next_state_found": {"method": "HSE06", "higher_by_eV": {"HSE06": 0.04}, "net_spin_μB": 0, "structure": "One Li lies between the sites, with 5 N at 1.82 to 2.22 Å, 1 B at 2.14 Å and 5 Ga at 2.32 to 2.70 Å. One B lies 0.45 Å from a 4-fold site of Ga, with 3 N at 1.52 to 1.56 Å and 1 Li at 2.14 Å. Those two atoms are 2.14 Å apart."}}, {"method": "HSE06", "charge": 0, "stable_for_fermi_levels_eV": null, "net_spin_μB": 1, "structure": "One Li lies between the sites, with 4 N at 1.91 to 2.31 Å, 1 B at 2.05 Å and 4 Ga at 2.28 to 2.71 Å. One B lies 0.77 Å from a 4-fold site of Ga, with 3 N at 1.44 to 1.56 Å and 1 Li at 2.05 Å. Those two atoms are 2.05 Å apart. Of the host's other atoms, these have drawn apart: Ga–N from 1.95 to 2.77 Å. Its largest moments, in μB, are 0.36 on Ga.", "energy_eV": {"HSE06": 3425.653}, "of_which_Kumagai_Oba_correction_eV": 0}], "search": {"charges_tried": [-1, 0, 1, 2, 3], "r2SCAN_relaxations_in_the_small_cell": 306, "r2SCAN_relaxations_in_the_main_cell": 31, "HSE06_relaxations": 11}, "host_crystal": {"lattice": "relaxed in r²SCAN", "primitive_cell_Å": ["3.1830 0.0000 0.0000", "-1.5915 2.7566 0.0000", "0.0000 0.0000 5.1833"], "atoms_Å": ["Ga 0.0000 1.8377 0.0001", "Ga 1.5915 0.9189 2.5917", "N 0.0000 1.8377 1.9530", "N 1.5915 0.9189 4.5447"], "static_permittivity_in_r2SCAN_xx_yy_zz": [9.6, 9.6, 10.6], "supercells": {"small": {"atoms": 72, "nearest_image_Å": 9.9}, "main": {"atoms": 156, "nearest_image_Å": 12.6, "matrix": [[3, -1, 1], [-2, -3, 2], [1, -2, -2]], "k_point": [0.23, 0.27, 0.25]}, "large": {"atoms": 312, "nearest_image_Å": 16.4}}}, "run_times": ["search of many r²SCAN relaxations, four at a time, in the small cell, 8 runs (72 to 73 atoms): 813 to 1,554 s each on 16 vCPUs (AMD EPYC).", "r²SCAN relaxation, in the main cell, 32 runs: 49 to 209 s each on 8 vCPUs (AMD EPYC, Intel Xeon).", "HSE06 band edges, in the primitive cell (4 atoms): 11 s on 32 vCPUs (AMD EPYC).", "r²SCAN band edges, in the primitive cell, 2 runs (4 atoms): 6 to 9 s each on 32 vCPUs (AMD EPYC).", "HSE06 relaxation, in the main cell, 12 runs: 6 to 14 s each on one H100.", "r²SCAN relaxation, in the large cell: 58 s on 32 vCPUs (AMD EPYC).", "r²SCAN relaxation, in the large cell, 2 runs: 6 to 16 s each on one H100."]}